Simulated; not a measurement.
{"formula": "MgNiIr2B", "space_group": "P4/mmm", "property": "Bader charges", "method": {"name": "r²SCAN, with Bader's analysis of the density", "program": "our DFT code", "known_error": "In our tests on over 100 crystals, our DFT code's and VASP's mean charges of an element differed by 0.01 e in the median, and by about 0.3 e at most, in perchlorates, where our DFT code's match a calculation with all the electrons."}, "notes": ["A Bader charge is not an oxidation state: in a salt it's usually smaller, and in an alloy it also counts how the atoms share the space.", "Our own script averages the atoms' charges, and gives any maximum of the density on a bond between two like atoms of a non-metal or metalloid to those atoms.", "Electrons between the atoms, as in an electride, count as an atom's unless the density has a maximum there.", "The values leave out spin–orbit coupling.", "The remaining notes are on the crystal's structure and ground state.", "r²SCAN can give a metal moments that are too large, or that the real one lacks, and can choose the wrong order."], "structure": {"cell": {"a": 4.084, "c": 3.869}, "sites": [["Mg", "1a", 0, 0, 0], ["Ni", "1c", 0.5, 0.5, 0], ["Ir", "2e", 0, 0.5, 0.5], ["B", "1d", 0.5, 0.5, 0.5]], "relaxed_in": "r²SCAN", "starting_structure": "a calculated one from the Alexandria database"}, "values": {"mean_charges_e": {"Mg": 1.65, "Ni": 0.1, "Ir": -0.84, "B": -0.08}, "mean_basin_volumes_Å3": {"Mg": 5.3, "Ni": 12.1, "Ir": 20.7, "B": 5.9}}, "ground_state": {"method": "r²SCAN", "program": "our DFT code", "energy_above_hull_meV_per_atom": 99, "magnetic_order": "ferromagnetic"}, "run_times": {"this_property": ["Our DFT code, r²SCAN single point with Bader charges (5 atoms, 1,296 k-points, spin-polarised): 44 s on 4 vCPUs (AMD EPYC)."]}}